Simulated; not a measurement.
{"formula": "Y6AsO12", "space_group": "R-3", "property": "plasma frequency and Fermi velocity", "method": {"name": "r²SCAN", "program": "The DFT code and BoltzTraP2 26.3.1", "known_error": "In our tests on 28 metals, its plasma frequencies missed the measured ones by 13% in the median and were mostly too high, most of all in the magnets Fe and FeSn, at 1.7 and 2.6 times the measured."}, "notes": ["BoltzTraP2 interpolated the bands from 426 irreducible k-points. The sums over the Fermi surface are at 300 K, without spin–orbit coupling. The plasma frequency is Drude's, unscreened. All electrons are taken to have one mean free path λ, which isn't calculated. Correlations that make electrons heavier are left out.", "These are the figures of the magnetic order that is given, and can change much with that order.", "The remaining notes are on the crystal's structure and ground state.", "r²SCAN can give a metal moments that are too large, or that the real one lacks, and can choose the wrong order."], "caution": "The crystal's structure or ground state is in some doubt; see the notes after the results.", "structure": {"cell": {"a": 9.659, "c": 9.238}, "sites": [["Y", "18f", 0.0516, 0.2609, 0.6517], ["As", "3a", 0, 0, 0], ["O", "18f", 0.0375, 0.2261, 0.4033], ["O", "18f", 0.0438, 0.1821, 0.8922]], "relaxed_in": "r²SCAN", "starting_structure": "a calculated one from the Alexandria database"}, "values": {"plasma_frequency_eV": 0.67, "rms_fermi_velocity_1e5_m_per_s": 0.66, "resistivity_times_mean_free_path_1e-16_ohm_m2": 78.8, "lowest_plasma_frequency_eV": 0.53, "highest_plasma_frequency_eV": 0.73, "resistivity_times_mean_free_path_along_best_axis_1e-16_ohm_m2": 66.8, "resistivity_times_mean_free_path_along_worst_axis_1e-16_ohm_m2": 123, "spin_polarisation_of_current_percent": -100}, "ground_state": {"method": "r²SCAN", "program": "dft", "energy_above_hull_meV_per_atom": 69, "magnetic_order": "ferromagnetic"}, "notes_on_the_results": {"notes": ["The plasma frequency is 0.73 eV in the ab plane and 0.53 along c, with a root mean square of 0.67.", "The resistivity times λ is 66.8 × 10⁻¹⁶ Ω m² in the ab plane and 123 along c, with a harmonic mean of 78.8.", "The mean plasma frequency is 0.01 eV for the majority spin and 0.67 eV for the minority spin, which add in squares. In these sums the two spins have 0.00 and 0.52 states per eV and atom. With one relaxation time, the current's spin polarisation is 100%, in favour of the minority spin.", "The remaining notes are on the crystal's structure and ground state.", "The ground state's Fermi level lies about 0.1 eV below a gap of about 4.1 eV, with 1 hole between them for every 19 atoms. The crystal's carriers and moments are those of holes in its anions' p bands. A functional without exact exchange spreads such holes too far, and so can a hybrid on the same symmetric structure. A real crystal would probably trap them, on single anions or in bonds between two, and not be a magnetic metal."]}, "run_times": {"this_property": ["r²SCAN single point with band energies, 5 runs (19 atoms, 325 k-points, spin-polarised): from 25 s (bands at 56 k-points) to 62 s (bands at 320 k-points) on 16 vCPUs (AMD EPYC), summing to 3.9 min.", "BoltzTraP2, band interpolation and Boltzmann transport, 3 runs (19 atoms, 10 bands): from 5 s (56 irreducible k-points) to 5 s (426 irreducible k-points) on 4 vCPUs (AMD EPYC), summing to 15 s.", "Together these used 63 vCPU-minutes."]}}